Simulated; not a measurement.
{"what": "The least recoil energy that knocks O off a surface, as in sputtering and in the ion step of plasma atomic layer etching", "surface": "bare Cu(111), then modified (added O: 6 in the cell, or 9.1 per nm²)", "kick": "It's given to the O atom, along the outward normal.", "series": "Other records change the material, its ending, the modifier, its coverage, the kicked atoms or the angle.", "method": "Born–Oppenheimer molecular dynamics in plane-wave PAW DFT, with r²SCAN in VASP, a cutoff of 400 eV and no dipole correction. It has a shifted 2×2 mesh, Gaussian smearing of 0.2 eV, whose free energy it follows, and the PAW files Cu and O.", "search": "The kicked atoms are given one common velocity, and the rest start still, at 0 K. Velocity Verlet moves them on VASP's forces, with no thermostat and a time step that keeps each move under about 0.1 Å. As bonds stretch, the electrons are solved again from spin-polarised starts, and a lower state is taken. A trial near the threshold then goes back to about where that state became the lower. The energy that it still gains is added to the outward motion of the kicked atoms and their ligands. A trial ends once the leading atom has turned back, or has come clear, with whatever it carries, by 2.5 Å more than the covalent radii's sum and at least 4 Å, or by 0.8 Å less once it's over the whole slab and pulled by under 0.2 eV/Å. One that does neither in 1.6 ps or 700 steps, or that nears the slab's next image, counts as not leaving. One that is clear counts as leaving if it has energy to spare. That is its kinetic energy along the normal, less the binding that remains and the numerical drift of the total energy, of which a hot molecule, or one with atoms that weren't kicked, is charged only its rise's share. The binding comes from the slab and the fragment calculated apart, each neutral and as it stands. Kicks are tried until one that takes it off and one that doesn't lie within 6%. That assumes that a stronger kick never does less, which can fail where the atom runs into others or can take them with it. Where that seemed likely, a weaker kick was tried too.", "limits": "This is one site and one direction, and counts only the first flight. What leaves is taken to be neutral, and the electrons stay in their lowest state that was found. Their total spin is free to change, which a real flight may be too quick for, and would then cost more. There are no vibrations, which would spread the threshold, and no spin–orbit coupling, which would lower it for a heavy open-shell atom. It isn't the ion energy at which sputtering begins, since an ion passes on only part of its energy, and that has to be turned outwards.", "check_against_measurements": "Three thresholds in r²SCAN were checked against electron-beam damage. A threshold's largest part is the energy to free an atom, which was checked by 24 elements' cohesive energies, without zero-point or spin–orbit terms. In r²SCAN those are a mean of 0.36 eV (6%) off, and the differences between elements 0.51 eV (25%), of which 94% have the right sign. The three thresholds meet the marks that were set beforehand, but those differences miss theirs, of 20%, so a comparison between elemental solids is rough. Its bonds to other elements weren't checked.", "slab": "Cu₆₀O₆, over 66 Å². The slab was cut from the bulk crystal, with 5 atomic layers. The lowest 2 are held at the bulk's places. The modified layer is the lowest, in r²SCAN+rVV10 in our DFT code, of those that learned potentials proposed after 8,594 trial structures. A plasma leaves a layer that is less ordered, and often thicker. Its lattice is r²SCAN+rVV10's, from our DFT code. Its free atoms were relaxed in r²SCAN in VASP, to a largest force of 0.04 eV/Å.", "threshold_in_r²SCAN": {"eV": 6.74, "between_eV": [6.521, 6.88], "found": "where the spare energy vanishes, by interpolation", "the_O_leaves_just_above_it_as": "O", "ratio_to_the_frozen_removal_energy": 1.06}, "the_kicked_atoms": {"about": "In r²SCAN, before the kick. Bonds are judged by distance, up to 1.25 times the covalent radii's sum, but none is counted between a compound's cations, and only one for an H on a non-metal. Bader's charges scatter by about 0.1 e between like atoms.", "kicked_mass_Da": 16.0, "depth_of_the_O_under_the_highest_atom_Å": 0.0, "bonds_to_the_rest_Å": {"O–Cu": [1.83, 1.83, 1.83]}, "Bader_charges_e": {"the_kicked_O": -0.99, "mean_of_the_atoms_that_hold_it": {"Cu": 0.62}}}, "frozen_removal_energy": {"about": "The energy to take the kicked atoms far away with every atom frozen, theirs and the slab's, as single points on the r²SCAN structure. The slab and the free atoms are each neutral, and each the lowest that a few starting spins led to. The other methods start from r²SCAN's electronic states, and only rVV10 has long-range dispersion. Nothing relaxes, so it's more than a desorption energy.", "eV": {"r²SCAN": 6.37, "r²SCAN+rVV10": 6.45, "PBEsol": 6.87, "RPBE": 5.68}, "the_methods": "agree that it costs energy", "spread_eV": 1.19, "spread_%_of_r²SCAN's": 18.7, "moments_in_r²SCAN_μB": {"free O": 2, "the slab that is left": 0.0}}, "trials_in_r²SCAN": [{"kick_eV": 6.521, "outcome": "O comes clear, but would fall back", "after_fs": 111, "steps_calculated": 51, "highest_rise_Å": 2.99, "kinetic_energy_along_the_normal_eV": 0.03, "binding_that_remains_eV": 0.22, "spare_eV": -0.29, "drift_of_the_total_energy_%_of_the_kick": 1.4}, {"kick_eV": 6.88, "outcome": "O leaves", "after_fs": 68, "steps_calculated": 39, "highest_rise_Å": 2.93, "kinetic_energy_along_the_normal_eV": 0.51, "binding_that_remains_eV": 0.17, "spare_eV": 0.19, "gained_by_changes_of_spin_state_eV": 0.04, "drift_of_the_total_energy_%_of_the_kick": 2.3}, {"kick_eV": 9.214, "outcome": "O leaves", "after_fs": 37, "steps_calculated": 36, "highest_rise_Å": 2.76, "kinetic_energy_along_the_normal_eV": 2.9, "spare_eV": 2.65, "drift_of_the_total_energy_%_of_the_kick": -0.2}], "the_slowest_flight_that_left": {"about": "In r²SCAN, after the kick of 6.88 eV. The rise, the kinetic energy and the pull are along the normal, for the centre of mass of the kicked atoms with any ligands that hung on them, less any that have broken away. Their moment is that within the PAW spheres, which hold only part of it.", "columns": ["fs", "rise_Å", "kinetic_energy_eV", "the_cell's_potential_energy_eV", "pull_back_eV_per_Å", "moment_μB"], "rows": [[6.1, 0.54, 5.49, 1.4, 4.58, 0.0], [13.59, 1.06, 2.88, 3.9, 4.86, 0.0], [24.32, 1.58, 1.47, 5.14, 1.56, 1.12], [35.96, 2.02, 0.95, 5.59, 0.91, 1.26], [53.2, 2.54, 0.62, 5.87, 0.38, 1.37]], "hardest_pull_eV_per_Å": 5.08, "at_a_rise_of_Å": 0.89, "as_O_comes_clear": {"angle_from_the_normal_deg": 9, "kinetic_energy_of_its_sideways_motion_eV": 0.01, "kinetic_energy_of_the_slab_eV": 0.37, "largest_move_of_an_atom_of_the_slab_Å": 0.32}}, "least_energy_of_a_particle_that_could_give_the_kick": {"about": "By the kinematics of one elastic head-on collision, from the r²SCAN threshold. They hold only for one direct hit from behind the atom, as by an electron that has crossed a thin foil, and aren't thresholds for a plasma's ions.", "an_ion_eV": {"He": 10.5, "Ne": 6.83, "Ar": 8.25, "Kr": 12.5, "Xe": 17.4}, "an_electron_keV": 47.0}, "tests_of_the_method": {"The frozen removal energy in r²SCAN on a shifted 4×4 mesh": {"eV": 6.37, "difference_eV": 0.01, "difference_%": 0.1}}, "structure": {"about": "In Å, with atoms counted from 0.", "cell": [[8.721, 0.0, 0.0], [-4.36, 7.553, 0.0], [0.0, 0.0, 24.8]], "symbols": ["Cu", "Cu", "Cu", "Cu", "Cu", "Cu", "Cu", "Cu", "Cu", "Cu", "Cu", "Cu", "Cu", "Cu", "Cu", "Cu", "Cu", "Cu", "Cu", "Cu", "Cu", "Cu", "Cu", "Cu", "Cu", "Cu", "Cu", "Cu", "Cu", "Cu", "Cu", "Cu", "Cu", "Cu", "Cu", "Cu", "Cu", "Cu", "Cu", "Cu", "Cu", "Cu", "Cu", "Cu", "Cu", "Cu", "Cu", "Cu", "Cu", "Cu", "Cu", "Cu", "Cu", "Cu", "Cu", "Cu", "Cu", "Cu", "Cu", "Cu", "O", "O", "O", "O", "O", "O"], "positions": [[-1.454, 2.518, 2.0], [-1.454, 5.035, 2.0], [-3.634, 6.294, 2.0], [0.727, 1.259, 2.0], [0.727, 3.776, 2.0], [2.907, 0.0, 2.0], [2.907, 2.518, 2.0], [2.907, 5.035, 2.0], [0.727, 6.294, 2.0], [5.087, 1.259, 2.0], [5.087, 3.776, 2.0], [7.267, 0.0, 2.0], [-0.727, 1.259, 4.056], [-0.727, 3.776, 4.056], [-2.907, 5.035, 4.056], [1.454, 0.0, 4.056], [1.454, 2.518, 4.056], [-0.727, 6.294, 4.056], [3.634, 1.259, 4.056], [3.634, 3.776, 4.056], [1.454, 5.035, 4.056], [5.814, 0.0, 4.056], [5.814, 2.518, 4.056], [3.634, 6.294, 4.056], [0.002, -0.003, 6.126], [0.001, 2.511, 6.197], [-2.195, 3.779, 6.183], [-2.171, 6.272, 6.146], [2.17, 1.257, 6.164], [-0.018, 5.008, 6.168], [4.351, -0.003, 6.127], [4.349, 2.506, 6.16], [2.168, 3.771, 6.183], [2.177, 6.282, 6.105], [6.539, 1.256, 6.112], [4.354, 5.025, 6.177], [-3.613, 6.208, 8.166], [0.679, 1.29, 8.306], [-1.453, 2.498, 8.215], [-1.447, 4.976, 8.29], [2.953, 0.004, 8.215], [0.755, 3.77, 8.357], [0.688, 6.28, 8.152], [5.097, 1.234, 8.238], [2.905, 2.52, 8.264], [2.897, 5.052, 8.272], [7.234, -0.033, 8.166], [5.056, 3.709, 8.298], [-3.279, 4.585, 10.721], [-0.669, 0.888, 12.226], [-2.053, 1.261, 10.199], [-6.406, 3.846, 10.32], [-0.776, 6.591, 10.542], [-0.414, 3.381, 10.656], [1.804, 6.297, 10.219], [4.386, 2.304, 10.321], [2.09, 1.419, 11.331], [4.126, 6.996, 10.251], [1.066, 7.755, 12.119], [3.216, 5.685, 12.165], [-1.483, 4.873, 10.308], [-2.863, 7.534, 9.556], [-0.536, 8.264, 11.379], [-1.78, -0.352, 12.978], [3.854, 4.09, 11.531], [0.482, 2.195, 11.727]], "held_atoms": [0, 1, 2, 3, 4, 5, 6, 7, 8, 9, 10, 11, 12, 13, 14, 15, 16, 17, 18, 19, 20, 21, 22, 23], "kicked_atoms": [63], "direction_of_the_kick": [0, 0, 1], "moves_of_over_0.2_Å_by_the_end_of_the_trial_at_6.88_eV": {"Cu 49": [-0.19, -0.2, 0.16], "Cu 58": [0.27, -0.08, 0.12], "Cu 59": [-0.08, 0.25, 0.12], "O 63": [0.17, 0.14, 2.93], "O 64": [-0.07, 0.19, 0.07], "O 65": [-0.16, -0.19, 0.04]}}, "run_times": ["r²SCAN relaxation in VASP (66 atoms): 2,244 s on 32 vCPUs (AMD EPYC).", "single point in VASP (r²SCAN), 7 runs (65 to 66 atoms): 352 to 1,742 s each on 32 vCPUs (AMD EPYC, Intel Xeon).", "single points of a free atom or molecule in VASP, in several spin states (r²SCAN) (1 atoms): 37 s on 16 vCPUs (AMD EPYC).", "a leg of a r²SCAN trajectory in VASP, 16 runs (66 atoms): 3,741 to 18,181 s each on 32 vCPUs (AMD EPYC, Intel Xeon).", "single points in VASP (r²SCAN, r²SCAN+rVV10, PBEsol, RPBE), 2 runs (65 to 66 atoms): 613 to 641 s each on 32 vCPUs (AMD EPYC).", "single points of a free atom or molecule in VASP, in several spin states (r²SCAN, r²SCAN+rVV10, PBEsol, RPBE) (1 atoms): 45 s on 16 vCPUs (AMD EPYC).", "r²SCAN single point in VASP, with Bader's charges by critic2 (66 atoms): 312 s on 32 vCPUs (AMD EPYC)."]}